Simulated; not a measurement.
{"formula": "RbLiLa2O4", "space_group": "Cmcm", "property": "refractive index and optical absorption", "method": {"name": "r²SCAN by independent particles, moved to HSE06's gap, without excitons, local fields, phonons or spin–orbit coupling", "program": "dft", "known_error": "In our tests on 54 crystals with direct gaps over 1.2 eV, it missed the refractive index measured below the gap by 3% on average, while Abbe numbers were about a quarter too high, and absorption near the edge was often only half the measured."}, "notes": ["r²SCAN misplaces the f levels of La, so the transitions from or to them are unreliable.", "Coordinates of k are in the reciprocal axes of the conventional cell.", "The remaining notes are on the crystal's structure and ground state.", "The gap in r²SCAN is typically 20 to 30% too narrow, by our tests."], "values": {"refractive_index_at_long_wavelengths": 1.87, "electronic_permittivity": 3.5, "refractive_index_at_589_nm": 1.9, "refractive_index_at_589_nm_by_polarisation": {"along a": 1.91, "along b": 1.89, "along c": 1.91}, "birefringence_at_long_wavelengths": 0.021, "birefringence_at_589_nm": 0.023, "abbe_number": 36, "onset_of_direct_absorption_at_1_per_μm_eV": 5.04, "onset_above_band_gap_eV": 0.37, "onset_of_direct_absorption_at_10_per_μm_eV": 5.87, "direct_absorption_at_589_nm_per_μm": 0, "efficiency_of_an_ideal_solar_cell_0.5_μm_thick_by_direct_absorption_percent": 0.0}, "structure": {"cell": {"a": 3.705, "b": 12.389, "c": 12.033}, "sites": [["Rb", "4c", 0, 0.0993, 0.25], ["Li", "4c", 0, 0.8166, 0.25], ["La", "8f", 0, 0.3674, 0.0575], ["O", "4a", 0, 0, 0], ["O", "4c", 0, 0.3973, 0.25], ["O", "8f", 0, 0.2488, 0.6033]], "relaxed_in": "r²SCAN", "starting_structure": "a calculated one from the Alexandria database"}, "ground_state": {"method": "r²SCAN", "program": "dft", "energy_above_hull_meV_per_atom": 4, "magnetic_order": "none"}, "notes_on_the_results": {"notes": ["Every transition is moved up by 0.95 eV, which makes the least direct gap 4.80 eV, as in HSE06. The band gap in HSE06 is 4.67 eV, and without phonons nothing is absorbed between the two.", "The transition across r²SCAN's least direct gap, at a point near k = (0, 1, 0.16), is forbidden or nearly so: its Kane energy 2|p|²/m is under 0.01 eV. The first transition at that point whose mean Kane energy is 1 eV or more lies 0.50 eV higher.", "Some polarisation reaches 1 per μm at 5.00 eV, and at 5.56 eV all of them do, a spread of 0.55 eV. By axis, it is first reached at 5.03 eV along a, 5.00 eV along b and 5.56 eV along c.", "Up to 12 eV, the mean ε₂, smoothed by 0.1 eV, has peaks of 4.6 at 7.7 eV, 4.2 at 8.7 eV, 4.1 at 9.9 eV and 3.7 at 11.4 eV.", "The onsets share the error of HSE06's gap. In our tests on crystals other than halides to which it gave 4 to 6 eV, HSE06 missed 14 measured band gaps by 0.4 eV on average, nearly always too narrow, and 28 edges of absorption by as much, either way."]}, "run_times": {"this_property": ["HSE06 single point with band energies (16 atoms, 24 k-points, bands at 6 k-points): 22 s on 16 vCPUs (AMD EPYC).", "r²SCAN single point with independent-particle optics (16 atoms, 80 k-points, 40-point k-mesh for the optics, 162 bands, k·p interpolation between the k-points): 2.7 min on 4 vCPUs (Intel Xeon).", "r²SCAN single point with independent-particle optics (16 atoms, 80 k-points, 1 k-point for the optics, 79 empty bands): 34 s on 4 vCPUs (Intel Xeon).", "Together these used 19 vCPU-minutes."]}}